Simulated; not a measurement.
{"formula": "MgPd2Al", "space_group": "P4/mmm", "property": "Bader charges", "method": {"name": "r²SCAN, with Bader's analysis of the density", "program": "our DFT code", "known_error": "In our tests on over 100 crystals, our DFT code's and VASP's mean charges of an element differed by 0.01 e in the median, and by about 0.3 e at most, in perchlorates, where our DFT code's match a calculation with all the electrons."}, "notes": ["A Bader charge is not an oxidation state: in a salt it's usually smaller, and in an alloy it also counts how the atoms share the space.", "Our own script averages the atoms' charges, and gives any maximum of the density on a bond between two like atoms of a non-metal or metalloid to those atoms.", "Electrons between the atoms, as in an electride, count as an atom's unless the density has a maximum there."], "caution": "The crystal's structure or ground state is in some doubt; see the notes after the results.", "structure": {"cell": {"a": 3.042, "c": 6.486}, "sites": [["Mg", "1a", 0, 0, 0], ["Pd", "2h", 0.5, 0.5, 0.2718], ["Al", "1b", 0, 0, 0.5]], "relaxed_in": "r²SCAN", "starting_structure": "a calculated one from the Alexandria database"}, "values": {"mean_charges_e": {"Mg": 1.58, "Pd": -1.73, "Al": 1.87}, "mean_basin_volumes_Å3": {"Mg": 5.6, "Pd": 24.0, "Al": 6.4}}, "ground_state": {"method": "r²SCAN", "program": "our DFT code", "energy_above_hull_meV_per_atom": 0, "magnetic_order": "none"}, "notes_on_the_results": {"notes": ["The remaining notes are on the crystal's structure and ground state.", "Learned potentials relaxed some other structures of this formula and put them higher, and DFT didn't calculate them, so one may still be lower."]}, "run_times": {"this_property": ["Our DFT code, r²SCAN single point with Bader charges (4 atoms, 3,388 k-points): 12 s on 4 vCPUs (AMD EPYC)."]}}